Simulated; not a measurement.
{"formula": "Na2Hg2OsO6", "space_group": "C2/m", "property": "relaxed structure and formation energy", "method": {"name": "r²SCAN", "program": "our DFT code", "known_error": "On oxides and halides in our tests, it missed measured formation enthalpies by 0.07 eV per atom and volumes by 1% on average. Its competing phases and elements may have used any of our builds. Put on one zero, their energies agreed within 0.13 meV per atom in nine of ten, but about one magnetic run in fifty ended in another state."}, "notes": ["The values with spin–orbit coupling rest on a further run, with no atom moved. All the others leave it out. In our tests on six compounds, our DFT code and VASP differed by 0.01 eV per atom on average in the coupling's effect on the formation energy.", "The hull is built from a list of measured and predicted phases of these elements, in the same method. Most of those were relaxed by a learned potential and then loosely by DFT, which in a few left the potential's cell as it was.", "In our tests the cohesive energies of 22 transition metals missed by 0.4 eV per atom on average, and a compound carries its elements' errors in proportion.", "A label such as O1 counts that element's sites, in the structure's order.", "The formation energy is relative to bcc Na, solid Hg, hcp Os and O₂ molecules.", "Our list of phases has no other structure of this formula, so none was compared."], "structure": {"cell": {"a": 5.592, "b": 10.378, "c": 6.515, "beta": 111.37}, "sites": [["Na", "4g", 0, 0.3303, 0], ["Hg", "4h", 0, 0.1391, 0.5], ["Os", "2a", 0, 0, 0], ["O", "4i", 0.3328, 0, 0.1534], ["O", "8j", 0.0527, 0.147, 0.8187]], "relaxed_in": "r²SCAN", "before_relaxation": {"source": "a calculated one from the Alexandria database", "space_group": "C2/m", "cell": {"a": 5.752, "b": 10.602, "c": 6.526, "beta": 105.73}, "sites": [["Na", "4g", 0, 0.3302, 0], ["Hg", "4h", 0, 0.138, 0.5], ["Os", "2a", 0, 0, 0], ["O", "4i", 0.3109, 0, 0.1471], ["O", "8j", 0.0729, 0.1453, 0.8225]]}}, "values": {"formation_energy_eV_per_atom": -1.083, "energy_above_hull_meV_per_atom": 36, "cohesive_energy_eV_per_atom": 3.65, "band_gap_eV": 0.98, "gap_is_direct": false, "least_direct_gap_eV": 1.01, "density_g_per_cm3": 6.92, "volume_Å3_per_atom": 16.0, "magnetic_order": "none", "formation_energy_with_spin_orbit_eV_per_atom": -1.095, "band_gap_with_spin_orbit_eV": 1.03, "least_direct_gap_with_spin_orbit_eV": 1.03, "dimensions_of_bonding": 3, "is_polar": false, "nearest_neighbours_Å": {"Os–O": 1.76, "Hg–O": 1.99, "Na–O": 2.31}, "neighbours": {"Na": "6 O (2 at 2.31, 2 at 2.36 and 2 at 2.38 Å)", "Hg": "2 O at 1.99 Å (175° apart) and 1 Hg at 2.89 Å", "Os": "6 O (2 at 1.76 and 4 at 2.02 Å, the nearest two 180° apart) [OsO₆ octahedron, uneven bonds, angles 82 to 98°]", "O1": "1 Os at 1.76 Å and 2 Na at 2.38 Å", "O2": "1 Hg at 1.99 Å, 1 Os at 2.02 Å (Hg–O–Os 126°) and 2 Na at 2.31 and 2.36 Å"}, "shortest_distances_of_other_pairs_Å": {"Na–Na": 3.26, "Na–Os": 3.3, "Na–Hg": 3.45, "Hg–Os": 3.56}, "lowest_mixture_of_other_formulas": [{"formula": "Na2OsO4", "space_group": "Pba2", "share_of_atoms": 0.636, "formation_energy_eV_per_atom": -1.529, "structure_is_by_analogy": true}, {"formula": "HgO", "space_group": "Pnma", "share_of_atoms": 0.364, "formation_energy_eV_per_atom": -0.403, "structure_is_from": "the Materials Project"}], "energy_above_that_mixture_meV_per_atom": 36}, "notes_on_the_results": {"notes": ["DFT reaches this structure both by itself and after a learned potential has taken the relaxation's first steps. No distortion of lower symmetry was looked for, except any that an order of spins or orbitals brings, so the crystal may be unstable against one.", "Through its 6 O, Na shares edges with 3 Na and 3 Os. Through its 6 O, Os shares edges with 6 Na. That count leaves out Hg.", "No moments survive from a start with parallel spins.", "The band gap is indirect, from a point near k = (0.2, 1, −0.51) to the zone-boundary point k = (0.5, 0.5, 0). The least direct gap lies at the zone-boundary point k = (0, 1, 0.5). Here k is in the reciprocal axes of the conventional cell.", "At its size, the gap in r²SCAN is typically 20 to 40% too narrow, by our tests, and can be under half the real one."]}, "run_times": {"relaxation_and_ground_state": ["The learned potential PET-MAD, first guess at the structure, which DFT may not use (11 atoms): 12 s on 4 vCPUs (AMD EPYC).", "Our DFT code, r²SCAN single point, 5 runs (11 atoms): from 5 s (36 k-points) to 24 s (60 k-points, spin-polarised) on 4 vCPUs, summing to 70 s.", "Our DFT code, r²SCAN relaxation, 2 runs (11 atoms): 7 s (108 k-points, 2 steps) and 18 s (5×5×5 k-mesh, 11 steps) on 16 vCPUs (Intel Xeon).", "Our DFT code, r²SCAN relaxation, 2 runs (11 atoms): 6 s (4×4×4 k-mesh, 2 steps) and 13 s (60 k-points, 9 steps) on 4 vCPUs (AMD EPYC).", "Our DFT code, r²SCAN single point with band energies (11 atoms, 4×4×4 k-mesh, bands at 112 k-points): 7 s on 16 vCPUs (Intel Xeon).", "Our DFT code, r²SCAN single point with band energies (11 atoms, 4×4×4 k-mesh, bands at 22 k-points): 7 s on 4 vCPUs (AMD EPYC).", "Our DFT code, r²SCAN+SOC single point with band energies (11 atoms, 36 k-points, bands at 12 k-points): 12 s on 16 vCPUs (Intel Xeon).", "Together these used 19 vCPU-minutes."]}}